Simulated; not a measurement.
{"material": "amorphous SiO₂/largely crystalline HfO₂ with an oxide layer of 50% Gd and 50% La, at 10.9×10¹⁴ cations/cm²", "family": "thinner and thicker dipole layers between amorphous silica and largely crystalline hafnia", "design": {"dopant": "Gd", "codopant": "La", "share": 50, "cations": 12}, "added_cations_1e14_per_cm2": {"Gd": 5.44, "La": 5.44}, "method": "Learned potentials made this structure. NEP89 quenched the two films, and PET-MAD relaxed them, and then, with every mass set to 25 u, melted the middle of the stack at 5000 K, held it at 3200 K for 4.5 ps, cooled it to 1400 K in 9 ps and then to 100 K, and relaxed it. r²SCAN in VASP at 420 eV (PAW, Γ point, dipole correction) then relaxed it for up to 12 steps, towards 0.12 eV/Å. Atoms tagged 0 stayed where the potentials put them, and those tagged 2 moved as one body. A threshold shift is the vacuum step of a blank, which is the same stack with a layer of HfO₂, less this stack's. The learned potential is poor for open 4f shells, so it melted Y in place of Gd, and only the DFT relaxation tells the two apart. There Gd is trivalent, with its 4f electrons held in the core, so their levels are left out of the gap. Our DFT code has no PAW file of Eu, Gd or Yb with 4f in the core, so VASP calculated these cells. The undoped ones are our DFT code's. The blank's layer has as many cations as this one. What HSE06 adds to the blank is taken from a blank with eight. No cell was tested for whether bonds still join the silica to the hafnia.", "check_against_measurements": "At this dose the method failed its check. With La, Al and Y, mean shifts from the blank were 0.37 V off, where predicting no shift gives 0.29, though the three came out in the measured order. From the stack with no layer, which wasn't the check's zero, they were 0.20 V off. The measured values were interpolated or scaled from other doses, and the other elements and quantities are unchecked at this one. Measured with Gd alone, in other stacks: about −0.35 V from a cap of unknown dose, though +0.11 V without the gate's silicon overlayer (Caraveo-Frescas et al., Applied Physics Letters, 2012). Measured with La alone, in other stacks: −55 mV for each 10¹⁴/cm² (Suarez-Segovia et al., IEEE Electron Device Letters), and −0.35 V from a cap of unknown dose (Sato et al., VLSI Symposium 2008).", "limits": "There is no silicon channel, gate metal or fixed charge, and the layer was put at the interface by hand. The potentials have no explicit long-range electrostatics. PET-MAD's energies favour large dipoles more than r²SCAN's do, so it probably exaggerates differences between layers. The slab's free faces can set its gap. The melt's height is fixed by an assumed volume for each oxide, which the added thickness mostly repeats.", "note": "This is one small glass. Its step scatters from glass to glass by 0.6 to 1.2 V, depending on the layer, so only the mean of many is a prediction. A state's shares are of its weight inside VASP's PAW spheres, and another division would give other shares.", "zero_of_the_shifts": "The blank only adds HfO₂ to HfO₂, which should shift nothing, yet its vacuum step lies 0.41 ± 0.05 V from that of the stack with no layer, for an unknown cause. So the zero of these shifts is unsure by about that much, and those from the blank were mostly more negative than the measured ones.", "threshold_shift_of_all_cells_V": {"mean": -0.717, "standard_error": 0.077, "cells": 127, "mean_from_the_stack_with_no_layer": -0.307}, "r2SCAN": {"vacuum_step_hafnia_less_silica_eV": -0.765, "slab_gap_eV": 3.918, "highest_filled_state_shares": {"O": 0.89, "Si": 0.0, "Hf": 0.02, "Gd": 0.07, "La": 0.02}, "lowest_empty_state_shares": {"O": 0.24, "Si": 0.04, "Hf": 0.04, "Gd": 0.25, "La": 0.42}, "threshold_shift_V": -2.026, "largest_force_left_eV_per_angstrom": 0.285, "dopants": {"Gd": {"effective_coordination_number": 5.37, "oxygen_bond_angstrom": 2.278, "share_of_its_oxygens_on_Si": 0.14, "share_of_its_oxygens_on_Hf": 0.57}, "La": {"effective_coordination_number": 4.28, "oxygen_bond_angstrom": 2.354, "share_of_its_oxygens_on_Si": 0.24, "share_of_its_oxygens_on_Hf": 0.38}}, "Si_O_Si_bridges": 45, "oxygens_on_one_Si": 6, "O_O_bonds": 0}, "structure_from_the_learned_potentials": {"cell_angstrom": [10.5, 10.5, 31.0], "elements": "O O O O O O Si O O O O Si O Si O O O O O O Si Si O O O Si O O Si Si O O Si O O O Si Si O O O Si O Si O Si O O O O O Si Si Si O O Si Si O Si O Si O Si O O O Si O O O Si O Hf Hf O O Hf O Hf Hf O O Hf O O Hf O O O O O Hf Hf Hf O O O O O O Hf O Hf O O O Hf O Hf O Hf Hf Hf O O Hf O O O O O O Hf O O O O O O O O Hf O O O Hf Hf O O Hf Hf O O O O O Gd O O O Gd O La Gd La O La O Gd O O O O O O O O O Gd Gd La La La", "tags": "011100101001001010101011100101000010110010110100011001110010010011011101122211221122222221111111222122221222111221111121211112221121122121222111111111111111111111111111111111", "positions_angstrom": [[5.513, 0.102, 5.595], [9.466, 0.866, 9.909], [0.259, 6.152, 12.834], [6.485, 7.256, 10.357], [1.048, 9.253, 6.358], [4.401, 6.578, 8.483], [4.341, 3.57, 9.711], [0.268, 1.223, 5.553], [8.249, 0.173, 12.11], [9.171, 1.807, 7.54], [7.974, 6.078, 5.425], [4.715, 2.063, 12.307], [6.774, 4.021, 6.404], [9.333, 6.546, 8.167], [8.449, 9.043, 9.952], [2.059, 8.61, 8.672], [0.134, 8.698, 13.345], [5.366, 3.629, 8.485], [1.067, 7.804, 10.998], [2.837, 3.448, 9.045], [5.134, 7.658, 9.453], [8.251, 4.642, 6.204], [4.383, 4.873, 10.701], [9.112, 6.522, 9.752], [3.579, 0.962, 12.642], [6.03, 10.327, 8.609], [4.247, 4.987, 6.441], [6.644, 0.331, 10.021], [10.263, 1.562, 8.692], [2.31, 8.616, 10.264], [8.074, 7.434, 7.612], [4.642, 2.486, 6.186], [9.298, 1.867, 5.92], [9.106, 3.44, 5.482], [1.032, 0.638, 13.106], [2.879, 0.58, 6.094], [8.202, 0.049, 10.539], [1.388, 5.052, 12.475], [4.71, 0.629, 8.068], [7.489, 8.835, 5.499], [6.028, 1.698, 13.119], [4.408, 0.924, 6.478], [2.874, 5.684, 12.77], [2.128, 0.804, 11.94], [7.22, 0.104, 7.555], [4.317, 5.068, 12.317], [5.75, 8.758, 8.372], [9.016, 5.047, 7.593], [2.831, 7.26, 6.538], [1.79, 2.139, 11.112], [2.195, 10.089, 10.891], [1.318, 0.357, 6.474], [1.547, 7.996, 7.264], [1.554, 3.329, 10.048], [5.708, 3.429, 18.267], [1.325, 4.68, 10.897], [7.268, 7.373, 6.179], [4.265, 6.544, 6.861], [8.79, 7.516, 11.976], [5.257, 3.793, 6.873], [1.049, 0.831, 8.011], [8.098, 7.574, 10.471], [5.643, 7.14, 6.219], [7.098, 10.354, 5.943], [4.729, 2.336, 10.704], [3.899, 8.142, 10.444], [0.276, 7.023, 7.547], [0.498, 10.023, 14.238], [7.481, 1.973, 15.427], [0.245, 3.018, 9.2], [8.124, 0.929, 5.282], [10.47, 7.608, 12.209], [7.494, 4.737, 20.115], [0.503, 1.856, 25.288], [0.504, 7.111, 25.286], [5.756, 3.009, 25.709], [7.637, 7.474, 19.962], [5.811, 3.448, 20.358], [9.257, 8.261, 25.711], [9.254, 9.696, 24.182], [0.499, 0.937, 21.588], [9.246, 9.954, 22.022], [2.248, 8.258, 25.712], [7.503, 7.112, 25.291], [7.503, 0.607, 23.701], [4.003, 0.607, 23.699], [2.254, 4.445, 24.189], [5.754, 8.26, 25.719], [9.254, 5.818, 25.66], [5.614, 7.151, 21.494], [0.552, 2.306, 19.941], [9.549, 7.884, 18.033], [4.128, 2.033, 17.801], [2.106, 8.91, 20.284], [7.501, 0.804, 21.555], [0.485, 7.537, 20.179], [7.507, 3.333, 23.895], [4.004, 5.858, 23.704], [0.507, 5.85, 23.707], [2.287, 2.015, 21.699], [0.505, 3.324, 23.897], [4.003, 7.109, 25.291], [5.751, 0.569, 25.656], [2.252, 9.694, 24.181], [0.447, 10.122, 20.005], [0.503, 8.574, 23.888], [2.256, 5.816, 25.661], [5.755, 4.449, 24.185], [4.058, 4.875, 19.995], [4.014, 0.825, 21.581], [5.774, 9.99, 22.024], [5.753, 9.697, 24.187], [9.257, 4.447, 24.188], [7.495, 6.154, 21.534], [7.629, 10.022, 19.948], [7.456, 2.21, 19.978], [2.261, 3.484, 20.171], [5.744, 1.973, 21.787], [2.252, 3.006, 25.717], [0.464, 2.675, 15.936], [4.004, 3.332, 23.9], [4.285, 2.968, 15.99], [2.207, 4.729, 21.997], [4.022, 5.98, 21.674], [5.756, 4.681, 22.067], [9.252, 0.566, 25.655], [4.004, 8.58, 23.902], [0.503, 0.6, 23.703], [9.243, 1.998, 21.696], [2.458, 3.383, 18.142], [7.502, 5.859, 23.707], [9.252, 3.131, 18.206], [9.244, 8.648, 20.355], [9.254, 3.008, 25.714], [5.752, 5.818, 25.659], [3.869, 9.933, 20.07], [7.504, 1.863, 25.284], [0.486, 6.063, 21.605], [7.503, 8.58, 23.9], [2.252, 0.564, 25.653], [4.003, 1.859, 25.285], [9.212, 3.452, 20.172], [2.189, 10.014, 22.068], [9.239, 7.25, 21.882], [7.13, 8.74, 15.031], [2.328, 8.218, 18.403], [5.498, 0.568, 17.498], [7.443, 0.157, 14.087], [9.367, 4.735, 21.957], [4.288, 3.534, 12.99], [2.55, 7.29, 21.439], [0.356, 1.476, 17.773], [5.554, 5.808, 12.946], [4.779, 5.71, 17.618], [7.472, 1.931, 17.666], [2.272, 3.989, 15.62], [8.074, 4.359, 14.026], [7.353, 6.526, 14.128], [9.599, 0.202, 14.679], [5.786, 8.775, 20.067], [4.048, 2.227, 19.936], [2.478, 5.968, 16.749], [5.38, 7.951, 17.996], [0.587, 4.938, 19.867], [1.588, 9.674, 15.341], [1.111, 3.844, 13.471], [8.946, 0.361, 17.551], [2.579, 0.719, 17.58], [6.065, 5.488, 15.776], [0.82, 6.652, 18.157], [6.11, 3.498, 14.702], [3.468, 9.348, 16.796], [7.737, 8.939, 17.3], [9.639, 2.657, 14.161]]}, "structure_after_r2SCAN": {"cell_angstrom": [10.5, 10.5, 31.0], "elements": "O O O O O O Si O O O O Si O Si O O O O O O Si Si O O O Si O O Si Si O O Si O O O Si Si O O O Si O Si O Si O O O O O Si Si Si O O Si Si O Si O Si O Si O O O Si O O O Si O Hf Hf O O Hf O Hf Hf O O Hf O O Hf O O O O O Hf Hf Hf O O O O O O Hf O Hf O O O Hf O Hf O Hf Hf Hf O O Hf O O O O O O Hf O O O O O O O O Hf O O O Hf Hf O O Hf Hf O O O O O Gd O O O Gd O La Gd La O La O Gd O O O O O O O O O Gd Gd La La La", "tags": "011100101001001010101011100101000010110010110100011001110010010011011101122211221122222221111111222122221222111221111121211112221121122121222111111111111111111111111111111111", "positions_angstrom": [[5.513, 0.102, 5.595], [9.466, 0.843, 9.886], [0.327, 6.126, 12.845], [6.51, 7.25, 10.348], [1.048, 9.253, 6.358], [4.401, 6.578, 8.483], [4.349, 3.566, 9.719], [0.268, 1.223, 5.553], [8.32, 0.086, 12.105], [9.171, 1.807, 7.54], [7.974, 6.078, 5.425], [4.801, 2.048, 12.301], [6.774, 4.021, 6.404], [9.333, 6.546, 8.167], [8.484, 9.007, 9.929], [2.059, 8.61, 8.672], [0.215, 8.659, 13.358], [5.366, 3.629, 8.485], [1.093, 7.787, 10.988], [2.837, 3.448, 9.045], [5.151, 7.649, 9.459], [8.251, 4.642, 6.204], [4.431, 4.867, 10.704], [9.114, 6.486, 9.748], [3.632, 0.983, 12.629], [6.03, 10.327, 8.609], [4.247, 4.987, 6.441], [6.666, 0.296, 10.025], [10.263, 1.562, 8.692], [2.332, 8.6, 10.265], [8.074, 7.434, 7.612], [4.642, 2.486, 6.186], [9.298, 1.867, 5.92], [9.106, 3.44, 5.482], [1.115, 0.598, 13.12], [2.879, 0.58, 6.094], [8.229, 0.005, 10.534], [1.474, 5.032, 12.519], [4.71, 0.629, 8.068], [7.489, 8.835, 5.499], [6.109, 1.629, 13.101], [4.408, 0.924, 6.478], [2.96, 5.685, 12.767], [2.183, 0.79, 11.936], [7.22, 0.104, 7.555], [4.408, 5.076, 12.323], [5.75, 8.758, 8.372], [9.016, 5.047, 7.593], [2.831, 7.26, 6.538], [1.792, 2.103, 11.1], [2.254, 10.07, 10.895], [1.318, 0.357, 6.474], [1.547, 7.996, 7.264], [1.563, 3.315, 10.062], [5.894, 3.354, 18.354], [1.366, 4.649, 10.942], [7.268, 7.373, 6.179], [4.265, 6.544, 6.861], [8.844, 7.49, 11.975], [5.257, 3.793, 6.873], [1.049, 0.831, 8.011], [8.127, 7.551, 10.481], [5.643, 7.14, 6.219], [7.098, 10.354, 5.943], [4.77, 2.328, 10.694], [3.915, 8.122, 10.445], [0.276, 7.023, 7.547], [0.633, 9.967, 14.262], [7.646, 1.906, 15.444], [0.246, 3.015, 9.213], [8.124, 0.929, 5.282], [10.525, 7.579, 12.22], [7.708, 4.654, 20.212], [0.729, 1.798, 25.348], [0.73, 7.053, 25.346], [5.982, 2.951, 25.77], [7.88, 7.39, 20.024], [6.021, 3.375, 20.439], [9.483, 8.202, 25.771], [9.48, 9.638, 24.242], [0.719, 0.862, 21.668], [9.475, 9.874, 22.094], [2.474, 8.2, 25.772], [7.729, 7.054, 25.351], [7.729, 0.549, 23.762], [4.229, 0.548, 23.76], [2.48, 4.387, 24.25], [5.98, 8.202, 25.779], [9.48, 5.76, 25.72], [5.842, 7.054, 21.534], [0.753, 2.263, 20.087], [9.803, 7.839, 18.145], [4.31, 1.956, 17.899], [2.327, 8.847, 20.371], [7.712, 0.724, 21.632], [0.718, 7.492, 20.302], [7.733, 3.275, 23.955], [4.23, 5.8, 23.764], [0.733, 5.791, 23.767], [2.514, 1.94, 21.785], [0.731, 3.266, 23.957], [4.229, 7.051, 25.351], [5.977, 0.511, 25.716], [2.478, 9.636, 24.241], [0.678, 10.068, 20.073], [0.729, 8.515, 23.948], [2.482, 5.758, 25.721], [5.981, 4.391, 24.245], [4.265, 4.799, 20.066], [4.234, 0.763, 21.659], [5.997, 9.928, 22.098], [5.979, 9.639, 24.247], [9.483, 4.389, 24.248], [7.715, 6.087, 21.598], [7.866, 9.952, 20.025], [7.664, 2.138, 20.076], [2.478, 3.41, 20.273], [5.956, 1.901, 21.857], [2.478, 2.948, 25.778], [0.605, 2.617, 16.016], [4.23, 3.274, 23.96], [4.456, 2.871, 16.082], [2.441, 4.66, 22.079], [4.248, 5.894, 21.747], [5.964, 4.601, 22.138], [9.478, 0.508, 25.715], [4.23, 8.522, 23.962], [0.729, 0.542, 23.763], [9.446, 1.904, 21.792], [2.645, 3.283, 18.238], [7.728, 5.801, 23.767], [9.453, 3.089, 18.332], [9.471, 8.574, 20.436], [9.48, 2.95, 25.775], [5.978, 5.76, 25.719], [4.063, 9.889, 20.155], [7.73, 1.805, 25.344], [0.708, 5.993, 21.686], [7.729, 8.522, 23.96], [2.478, 0.506, 25.713], [4.228, 1.801, 25.346], [9.399, 3.357, 20.299], [2.394, 9.94, 22.144], [9.454, 7.164, 21.946], [7.338, 8.621, 15.091], [2.567, 8.123, 18.503], [5.658, 0.488, 17.544], [7.574, 0.065, 14.13], [9.606, 4.657, 22.025], [4.423, 3.534, 12.988], [2.82, 7.226, 21.484], [0.566, 1.429, 17.906], [5.645, 5.842, 12.923], [4.959, 5.631, 17.657], [7.669, 1.881, 17.733], [2.441, 3.88, 15.704], [8.217, 4.284, 14.03], [7.48, 6.448, 14.143], [9.736, 0.148, 14.728], [5.998, 8.706, 20.117], [4.261, 2.155, 20.022], [2.707, 5.864, 16.806], [5.596, 7.88, 18.003], [0.854, 4.886, 19.964], [1.763, 9.608, 15.322], [1.252, 3.824, 13.532], [9.147, 0.288, 17.621], [2.783, 0.634, 17.667], [6.257, 5.41, 15.812], [1.051, 6.53, 18.264], [6.235, 3.418, 14.727], [3.678, 9.273, 16.879], [7.982, 8.843, 17.364], [9.792, 2.608, 14.226]]}, "run_times": ["melt and quench of 2 cells with the learned potential PET-MAD, 64 runs (174 atoms): 2,532 to 4,941 s each on 4 vCPUs (AMD EPYC, Intel Xeon).", "r²SCAN relaxation in VASP, 127 runs (174 atoms): 2,236 to 8,205 s each on 16 vCPUs (AMD EPYC, Intel Xeon).", "HSE06 single point in VASP, 4 runs (174 atoms): 1,864 to 2,504 s each on 16 vCPUs (AMD EPYC, Intel Xeon)."]}